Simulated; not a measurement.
{"material": "Cu/Ir", "family": "boundaries between two metals", "design": {"metal": "Cu", "partner": "Ir"}, "subject": "The boundary between the closest-packed planes of two metals", "method": "The DFT code: r²SCAN with PAW at 420 eV and Gaussian smearing of 0.2 eV, extrapolated to none, with Fe, Co and Ni ferromagnetic. A periodic stack has five closest-packed layers of each metal, in the smallest cell of any rotation that matches within 3%, or else 5%. The learned potential PET-OMat picks the best of 16 translations and sets the stack's period, and DFT then relaxes the atoms. Co is fcc. The clean faces are slabs of eight layers.", "check_against_measurements": {"summary": "Seven pairs were compared with values from hot multilayers and particles: Ag/Ni (0.76 J/m² for epitaxial layers, Josell 1993, or 0.44, Lewis 2000, while ours is turned by 30°), Ag/Co and Ag/Fe (An 2002 and 2003), Al/Pb (Shi 2002), Cu/Co (Watanabe 2008), Cu/Fe (0.52 to 3.3, Monzen 2002 and others) and Cu/Mo (only the geometric mean of an estimate of 0.5 to 2.0, Yeom 2024). The change between two pairs was 0.19 J/m² off, against 0.51 for predicting no change, but for the two pairs that were measured lowest, ours were 4.0 and 2.1 times the values for the same planes. No pair with Au or an hcp metal was checked, and nor was the work of separation.", "properties": {"energy of the boundary between the two metals": {"bar": "missed, with an error of 0.58 in the logarithm of the ratio between two pairs, against a bar of 0.45 and 1.07 for predicting no change, though it met an easier bar of 0.30 J/m² in their difference", "least_change_taken_as_resolved": "0.3 J/m²"}}}, "limits": "The boundary is abrupt, clean and at 0 K, and whether the two metals would mix or react there isn't tested. Its rotation is the one that gives a small cell, which needn't be the lowest in energy, and a real film may choose another. The result is the mean of the stack's two boundaries.", "values": [{"property": "energy of the boundary between the two metals", "value": 0.65, "unit": "J/m²"}, {"property": "work of separation", "value": 3.437, "unit": "J/m²"}], "report": "Cu is fcc, with neighbours 2.529 Å apart in its (111) plane, whose clean face costs 1.57 J/m².\nIr is fcc, with neighbours 2.718 Å apart in its (111) plane, whose clean face costs 2.52 J/m².\nThe joint's cell sets 13 Cu against 12 Ir in each of five layers. To fit, their closest-packed rows are turned 16° apart, and they share a mismatch of 3.2%. The learned potential PET-OMat found and first relaxed its structure, and r²SCAN in the DFT code relaxed its atoms further if its forces asked for that. The stack's period is the potential's, and DFT's stress corrects the energy for it.\nAt 0 K the boundary costs 0.65 J/m² over the equally strained crystals. Parting it into the two unstrained, clean faces takes 3.44 J/m².", "cells": [{"cell": "periodic stack of the two metals", "k_mesh": [5, 5, 2], "energy_eV": -1147945.8037286028, "stress_GPa": [[-4.4557, -0.0024, 0.0015], [-0.0024, -4.4418, 0.0009], [0.0015, 0.0009, 0.0426]], "total_site_moment_bohr_magnetons": 0.0, "start_made_by": "relaxation in the learned potential PET-OMat", "start_angstrom": {"symbols": ["Cu", "Cu", "Cu", "Cu", "Cu", "Cu", "Cu", "Cu", "Cu", "Cu", "Cu", "Cu", "Cu", "Cu", "Cu", "Cu", "Cu", "Cu", "Cu", "Cu", "Cu", "Cu", "Cu", "Cu", "Cu", "Cu", "Cu", "Cu", "Cu", "Cu", "Cu", "Cu", "Cu", "Cu", "Cu", "Cu", "Cu", "Cu", "Cu", "Cu", "Cu", "Cu", "Cu", "Cu", "Cu", "Cu", "Cu", "Cu", "Cu", "Cu", "Cu", "Cu", "Cu", "Cu", "Cu", "Cu", "Cu", "Cu", "Cu", "Cu", "Cu", "Cu", "Cu", "Cu", "Cu", "Ir", "Ir", "Ir", "Ir", "Ir", "Ir", "Ir", "Ir", "Ir", "Ir", "Ir", "Ir", "Ir", "Ir", "Ir", "Ir", "Ir", "Ir", "Ir", "Ir", "Ir", "Ir", "Ir", "Ir", "Ir", "Ir", "Ir", "Ir", "Ir", "Ir", "Ir", "Ir", "Ir", "Ir", "Ir", "Ir", "Ir", "Ir", "Ir", "Ir", "Ir", "Ir", "Ir", "Ir", "Ir", "Ir", "Ir", "Ir", "Ir", "Ir", "Ir", "Ir", "Ir", "Ir", "Ir", "Ir", "Ir", "Ir", "Ir", "Ir"], "cell": [[9.26783, 0.0, 0.0], [4.633915, 8.026176, 0.0], [-0.125863, 0.078697, 21.605027]], "positions": [[11.316552, 7.525021, 0.019137], [10.203069, 6.531569, 2.118441], [9.103055, 5.536053, 4.182134], [11.213217, 7.532255, 6.174167], [10.010038, 6.545707, 8.252521], [10.537678, 4.971522, 0.144389], [9.424497, 4.080455, 2.166459], [8.346444, 3.069686, 4.179075], [10.53578, 5.105807, 6.235717], [9.460255, 4.141458, 8.32185], [9.62587, 2.618254, 0.093074], [8.659925, 1.613837, 2.101966], [7.632868, 0.573737, 4.134608], [9.774689, 2.680959, 6.218934], [8.748194, 1.619625, 8.265222], [8.924498, 6.998396, 0.071898], [7.688472, 6.023676, 2.137409], [6.621016, 4.960068, 4.153763], [8.705904, 6.981733, 6.176537], [7.572226, 5.976902, 8.274022], [8.011002, 4.640969, 0.169392], [6.929499, 3.509333, 2.110896], [5.880286, 2.442916, 4.105328], [8.027824, 4.523698, 6.249332], [7.029223, 3.3517, 8.273329], [7.19853, 2.161705, 0.029514], [6.220173, 0.984945, 2.043423], [5.160521, -0.036999, 4.106628], [7.285816, 2.005836, 6.194611], [6.174812, 0.850032, 8.176729], [6.318697, 6.476359, 0.018767], [5.207874, 5.372286, 2.072205], [4.148962, 4.310935, 4.115683], [6.237103, 6.413215, 6.20462], [5.249022, 5.302726, 8.262163], [5.496698, 4.006298, 0.005046], [4.469533, 2.8682, 2.024012], [3.381385, 1.85699, 4.087947], [5.588451, 3.908168, 6.161272], [4.595011, 2.821035, 8.118207], [4.847809, 1.441607, -0.047689], [3.746284, 0.424903, 2.048802], [2.663124, -0.586642, 4.136263], [4.808443, 1.40108, 6.10754], [3.616809, 0.464794, 8.116536], [3.750284, 5.681212, 0.007773], [2.718606, 4.67409, 2.103001], [1.608041, 3.680463, 4.160008], [3.789199, 5.747076, 6.193171], [2.791023, 4.766127, 8.2512], [2.959152, 3.15368, -0.008089], [1.923954, 2.249428, 2.071078], [0.846434, 1.240606, 4.129172], [3.078379, 3.303961, 6.148478], [2.032999, 2.428736, 8.198599], [2.323375, 0.79172, 0.002945], [1.230405, -0.18115, 2.072109], [0.188298, -1.233776, 4.136724], [2.263705, 0.869884, 6.141093], [1.192376, -0.105838, 8.260285], [-0.227426, 0.189096, -0.018668], [-1.231723, -0.86845, 2.080553], [-2.290856, -1.90511, 4.15085], [-0.214163, 0.194559, 6.197235], [-1.266235, -0.878444, 8.290308], [20.322289, 14.953209, 10.496205], [19.524001, 13.646265, 12.712009], [18.758904, 12.30401, 14.94373], [20.293324, 14.976116, 17.164147], [19.518066, 13.609371, 19.382969], [17.958863, 13.643864, 10.487828], [17.207692, 12.309028, 12.710706], [16.441179, 10.967017, 14.941834], [17.986457, 13.64959, 17.16852], [17.220957, 12.332622, 19.384319], [17.9506, 10.96487, 10.522617], [17.212759, 9.621346, 12.703246], [16.442192, 8.29177, 14.941151], [17.988452, 10.969694, 17.177695], [17.210371, 9.640736, 19.391666], [15.693715, 15.006432, 10.491506], [14.905583, 13.643257, 12.701244], [14.125075, 12.304447, 14.934772], [15.670896, 14.988119, 17.169896], [14.877358, 13.676687, 19.362024], [15.650661, 12.279274, 10.489881], [14.894949, 10.957144, 12.699748], [14.124566, 9.629812, 14.934722], [15.673352, 12.316984, 17.176546], [14.937243, 10.990632, 19.373927], [15.671598, 9.584365, 10.502345], [14.895483, 8.28075, 12.714225], [14.12414, 6.95342, 14.939804], [15.669789, 9.628677, 17.173817], [14.905306, 8.278131, 19.388975], [13.379887, 13.63884, 10.487523], [12.578438, 12.307523, 12.70219], [11.807005, 10.966582, 14.938979], [13.345899, 13.641441, 17.176283], [12.590504, 12.274883, 19.354102], [13.33996, 10.969635, 10.487225], [12.581899, 9.628832, 12.704596], [11.806951, 8.29266, 14.940919], [13.363537, 10.959001, 17.169923], [12.619787, 9.623003, 19.3892], [13.367991, 8.292506, 10.489217], [12.583786, 6.955704, 12.716162], [11.806936, 5.616082, 14.941699], [13.356608, 8.289597, 17.163088], [12.570688, 6.976929, 19.392519], [11.01229, 12.324926, 10.49684], [10.255925, 10.976494, 12.704554], [9.490175, 9.629086, 14.944839], [11.035534, 12.297, 17.176133], [10.276294, 10.938708, 19.393479], [11.037687, 9.674191, 10.507078], [10.276445, 8.29617, 12.708067], [9.490588, 6.953605, 14.939129], [11.042433, 9.622646, 17.178364], [10.235702, 8.296081, 19.389819], [8.751926, 8.283036, 10.523337], [7.952217, 6.949727, 12.70379], [7.174755, 5.615453, 14.937856], [8.71009, 8.289703, 17.178932], [7.907177, 6.934109, 19.375258]]}, "relaxed_by_dft_angstrom": {"symbols": ["Cu", "Cu", "Cu", "Cu", "Cu", "Cu", "Cu", "Cu", "Cu", "Cu", "Cu", "Cu", "Cu", "Cu", "Cu", "Cu", "Cu", "Cu", "Cu", "Cu", "Cu", "Cu", "Cu", "Cu", "Cu", "Cu", "Cu", "Cu", "Cu", "Cu", "Cu", "Cu", "Cu", "Cu", "Cu", "Cu", "Cu", "Cu", "Cu", "Cu", "Cu", "Cu", "Cu", "Cu", "Cu", "Cu", "Cu", "Cu", "Cu", "Cu", "Cu", "Cu", "Cu", "Cu", "Cu", "Cu", "Cu", "Cu", "Cu", "Cu", "Cu", "Cu", "Cu", "Cu", "Cu", "Ir", "Ir", "Ir", "Ir", "Ir", "Ir", "Ir", "Ir", "Ir", "Ir", "Ir", "Ir", "Ir", "Ir", "Ir", "Ir", "Ir", "Ir", "Ir", "Ir", "Ir", "Ir", "Ir", "Ir", "Ir", "Ir", "Ir", "Ir", "Ir", "Ir", "Ir", "Ir", "Ir", "Ir", "Ir", "Ir", "Ir", "Ir", "Ir", "Ir", "Ir", "Ir", "Ir", "Ir", "Ir", "Ir", "Ir", "Ir", "Ir", "Ir", "Ir", "Ir", "Ir", "Ir", "Ir", "Ir", "Ir", "Ir", "Ir", "Ir"], "cell": [[9.26783, 0.0, 0.0], [4.633915, 8.026176, 0.0], [-0.125863, 0.078697, 21.605027]], "positions": [[11.322853, 7.536203, 0.040662], [10.206747, 6.531269, 2.123219], [9.104223, 5.535642, 4.182399], [11.211696, 7.529768, 6.168834], [10.004205, 6.548468, 8.236428], [10.536331, 4.968937, 0.157575], [9.423374, 4.07867, 2.173855], [8.344503, 3.069476, 4.181295], [10.533916, 5.105391, 6.230793], [9.458963, 4.141372, 8.30818], [9.627592, 2.615643, 0.108444], [8.657142, 1.612533, 2.108699], [7.629283, 0.572739, 4.13579], [9.775952, 2.681952, 6.216716], [8.757371, 1.619612, 8.24933], [8.93298, 6.991763, 0.082774], [7.690853, 6.024987, 2.143275], [6.623501, 4.961625, 4.153962], [8.702753, 6.980659, 6.17195], [7.565137, 5.968806, 8.261607], [8.010007, 4.637489, 0.181209], [6.927489, 3.511595, 2.116846], [5.880271, 2.442971, 4.105803], [8.028474, 4.522386, 6.246953], [7.026125, 3.344067, 8.259949], [7.199495, 2.167442, 0.047109], [6.218227, 0.986523, 2.049489], [5.158871, -0.038843, 4.105841], [7.28576, 2.003149, 6.192142], [6.169785, 0.849848, 8.162982], [6.320675, 6.468784, 0.043918], [5.206638, 5.372336, 2.078737], [4.15176, 4.310596, 4.115326], [6.236705, 6.411976, 6.198926], [5.240718, 5.298951, 8.239821], [5.488255, 4.007239, 0.018481], [4.469041, 2.867209, 2.027251], [3.381029, 1.858407, 4.086389], [5.590418, 3.90728, 6.155848], [4.593331, 2.818621, 8.103959], [4.848135, 1.441568, -0.033466], [3.747686, 0.423929, 2.051551], [2.663537, -0.583955, 4.136559], [4.806919, 1.399086, 6.099799], [3.614084, 0.460314, 8.105059], [3.743865, 5.6848, 0.031706], [2.718218, 4.671176, 2.108873], [1.60798, 3.679007, 4.160188], [3.789621, 5.749403, 6.185303], [2.785098, 4.778187, 8.231741], [2.952966, 3.150981, 0.007122], [1.922535, 2.246521, 2.074957], [0.843832, 1.242789, 4.12935], [3.079376, 3.307495, 6.142782], [2.042114, 2.434557, 8.189266], [2.328875, 0.781861, 0.019138], [1.231904, -0.181461, 2.080288], [0.189745, -1.232772, 4.137134], [2.262613, 0.872227, 6.135392], [1.196183, -0.109445, 8.235254], [-0.220265, 0.187878, 0.010166], [-1.230036, -0.868083, 2.090029], [-2.290072, -1.907931, 4.150758], [-0.214182, 0.195787, 6.189184], [-1.264706, -0.870026, 8.262932], [20.316247, 14.958106, 10.487419], [19.524903, 13.644716, 12.709056], [18.759624, 12.304424, 14.943138], [20.294424, 14.976303, 17.167332], [19.517896, 13.617955, 19.391027], [17.963137, 13.645494, 10.479571], [17.208763, 12.309638, 12.7064], [16.441948, 10.96692, 14.941287], [17.985769, 13.648488, 17.170715], [17.222325, 12.326614, 19.391785], [17.95637, 10.967958, 10.51177], [17.213521, 9.622571, 12.695461], [16.442593, 8.29158, 14.939828], [17.987491, 10.969185, 17.180246], [17.210903, 9.64204, 19.396795], [15.689533, 15.00248, 10.482772], [14.903712, 13.644663, 12.697645], [14.125953, 12.304283, 14.935519], [15.672156, 14.98747, 17.172309], [14.882347, 13.672221, 19.370574], [15.654294, 12.283818, 10.48251], [14.89694, 10.959366, 12.695978], [14.125624, 9.628945, 14.933917], [15.672188, 12.31593, 17.181371], [14.930765, 10.985661, 19.379866], [15.668318, 9.592752, 10.495908], [14.895985, 8.282061, 12.711729], [14.12459, 6.952842, 14.939637], [15.669705, 9.627222, 17.177803], [14.903619, 8.279031, 19.397381], [13.377648, 13.640739, 10.481725], [12.578977, 12.306532, 12.6989], [11.807759, 10.966697, 14.93842], [13.346834, 13.641182, 17.183892], [12.588018, 12.279565, 19.362545], [13.33973, 10.970563, 10.481353], [12.582902, 9.628023, 12.701446], [11.808587, 8.29272, 14.939707], [13.362643, 10.959383, 17.174879], [12.612086, 9.623835, 19.396994], [13.367387, 8.291031, 10.480199], [12.583597, 6.955589, 12.712244], [11.807921, 5.616763, 14.942077], [13.356104, 8.289852, 17.16631], [12.572803, 6.973525, 19.400319], [11.019348, 12.324398, 10.488789], [10.25602, 10.974907, 12.697925], [9.490743, 9.628849, 14.943274], [11.035302, 12.299816, 17.181217], [10.275599, 10.942586, 19.397533], [11.039696, 9.667523, 10.500078], [10.275348, 8.296261, 12.703711], [9.491158, 6.953405, 14.93857], [11.042026, 9.62497, 17.181348], [10.240636, 8.294304, 19.396146], [8.747545, 8.284345, 10.513749], [7.949833, 6.951148, 12.697598], [7.175655, 5.615811, 14.938264], [8.712746, 8.289298, 17.182158], [7.913132, 6.940675, 19.380921]]}}], "run_times": ["r²SCAN equation of state in the DFT code, 2 runs (1 atoms): 7 to 16 s each on 16 vCPUs (AMD EPYC, Intel Xeon).", "search for the joint's structure with the learned potential PET-OMat (125 atoms): 105 s on 16 vCPUs (AMD EPYC).", "r²SCAN relaxation (125 atoms): 695 s on 60 vCPUs (AMD EPYC).", "r²SCAN energy of the strained crystal, 4 runs (1 atoms): 8 to 20 s each on 16 vCPUs (AMD EPYC, Intel Xeon).", "r²SCAN relaxation, 2 runs (8 atoms): 13 to 19 s each on 16 vCPUs (AMD EPYC, Intel Xeon)."]}